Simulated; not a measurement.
{"material": "amorphous Sc₂Si₂O₇ on 4H-SiC", "family": "amorphous insulators on GaN and silicon carbide", "design": {"channel": "4H-SiC", "host": "Si", "guest": "Sc", "share": 0.5, "nitrogen": 0}, "what": "one periodic stack of amorphous Sc₂Si₂O₇ and 4H-SiC(0001), with two interfaces", "formula": "Sc18C120H24O75Si138", "method": "Quenched from the melt with the learned potential PET-MAD, and partly relaxed in r²SCAN with the channel's inner planes held. The barriers use this stack's line-up, HSE06 edges for the channel, and dielectric-dependent PBE0 edges for the vibrating glass. The channel is two mirrored halves, whose backs are capped with hydrogen and face each other across a gap.", "check_against_measurements": {"summary": "Barriers for holes were compared with 18 photoemission values from three groups, mostly of simple oxides on GaN. A change of insulator within one group's values was 0.63 eV off, against 1.03 eV for predicting no change, but among the metal oxides alone it was hardly better than predicting no change. Barriers for electrons failed the same check (1.6 eV off, no better than no change), and oxynitrides, the interface's own dipole and the other properties are unchecked.", "properties": {"barrier for holes": {"bar": "missed, with an error in a change of 0.63 eV, where 0.5 was allowed and predicting no change gives 1.03", "least_change_taken_as_resolved": "0.65 eV"}}, "failed": {"barrier for electrons": "an error in a change of 1.63 eV, against a bar of 0.50 and 1.60 for predicting no change"}}, "known_limit": "Against 12 measured cases on GaN and SiC, ten of this method's conduction edges were within about 0.8 eV, as often high as low. MgO's was about 3 eV too low, and that of an oxide of Al and Ti 1.5 eV too high. So a change in the barrier for electrons between insulators was no better than predicting none.", "caveats": ["By our own rule, a cell is partly crystallised if its cations' strongest Bragg peak is over half a perfect crystal's. Glassy ones have 0.15 to 0.4 of it, and some lie between.", "The hybrid's gaps of these glasses can miss those of real films by about 2 eV either way. Silica's is 9.9 eV against a measured 8.9 (Afanas'ev and Stesmans, 2000), and MgO's barriers on GaN are 2.3 eV for holes and 0.1 for electrons, against a measured 1.2 and 2.8 (Supardan and colleagues, 2019)."], "against_photoemission": "This very pair wasn't compared. In the check's SiO₂ on 4H-SiC, the insulator's conduction edge over the channel's valence edge is 0.13 eV above one group's measured value, and the barrier for holes is 0.88 eV above one group's measured value. This design may miss by another amount.", "quench_ps": 14.1, "partly_crystallised": false, "strongest_bragg_peak_of_the_cations": 0.235, "barriers_ev": {"electrons": 2.481, "holes": 1.842}, "r2scan_gap_at_one_k_point_ev": 1.582, "largest_force_left_ev_angstrom": 0.056, "structure_from_learned_potential": {"lattice_angstrom": [[9.228, 5.328, 0.0], [-9.228, 5.328, 0.0], [0.0, 0.0, 45.626]], "sites_fractional": [["Si", 0.9981, 0.5024, 0.6019], ["Si", 0.1612, 0.8321, 0.6036], ["Si", 0.0012, 0.0015, 0.6007], ["Si", 0.1657, 0.3357, 0.6005], ["Si", 0.3316, 0.6679, 0.6024], ["Si", 0.3354, 0.17, 0.5933], ["Si", 0.4998, 0.5049, 0.6003], ["Si", 0.6666, 0.8342, 0.5991], ["Si", 0.5067, 0.0045, 0.6007], ["Si", 0.6696, 0.3388, 0.6003], ["Si", 0.8331, 0.6751, 0.6005], ["Si", 0.834, 0.1677, 0.5986], ["C", 0.1654, 0.6692, 0.5881], ["C", 0.3344, 0.0002, 0.5894], ["C", 0.1672, 0.1688, 0.5867], ["C", 0.3312, 0.5013, 0.5872], ["C", 0.4988, 0.8353, 0.587], ["C", 0.5014, 0.3366, 0.5863], ["C", 0.6655, 0.6692, 0.5858], ["C", 0.8359, 0.0011, 0.586], ["C", 0.6678, 0.1709, 0.5861], ["C", 0.8341, 0.5057, 0.5872], ["C", 0.0022, 0.838, 0.5868], ["C", 1.0, 0.3363, 0.587], ["Si", 0.1658, 0.6668, 0.5464], ["Si", 0.3333, 0.9988, 0.5454], ["Si", 0.1662, 0.167, 0.5446], ["Si", 0.3328, 0.5008, 0.5458], ["Si", 0.4996, 0.8333, 0.5456], ["Si", 0.5007, 0.3344, 0.5446], ["Si", 0.6665, 0.6674, 0.5451], ["Si", 0.8338, 0.9995, 0.545], ["Si", 0.667, 0.1673, 0.5451], ["Si", 0.8341, 0.5013, 0.5457], ["Si", 1.0, 0.8336, 0.5456], ["Si", 0.0001, 0.3346, 0.5455], ["C", 0.1667, 0.5, 0.5318], ["C", 0.3333, 0.8333, 0.5318], ["C", 0.1667, 1.0, 0.5318], ["C", 0.3333, 0.3333, 0.5318], ["C", 0.5, 0.6667, 0.5318], ["C", 0.5, 0.1667, 0.5318], ["C", 0.6667, 0.5, 0.5318], ["C", 0.8333, 0.8333, 0.5318], ["C", 0.6667, 1.0, 0.5318], ["C", 0.8333, 0.3333, 0.5318], ["C", 0.0, 0.6667, 0.5318], ["C", 0.0, 0.1667, 0.5318], ["Si", 0.1667, 0.5, 0.4903], ["Si", 0.3333, 0.8333, 0.4903], ["Si", 0.1667, 1.0, 0.4903], ["Si", 0.3333, 0.3333, 0.4903], ["Si", 0.5, 0.6667, 0.4903], ["Si", 0.5, 0.1667, 0.4903], ["Si", 0.6667, 0.5, 0.4903], ["Si", 0.8333, 0.8333, 0.4903], ["Si", 0.6667, 1.0, 0.4903], ["Si", 0.8333, 0.3333, 0.4903], ["Si", 0.0, 0.6667, 0.4903], ["Si", 0.0, 0.1667, 0.4903], ["C", 0.1667, 0.6667, 0.4764], ["C", 0.3333, 0.0, 0.4764], ["C", 0.1667, 0.1667, 0.4764], ["C", 0.3333, 0.5, 0.4764], ["C", 0.5, 0.8333, 0.4764], ["C", 0.5, 0.3333, 0.4764], ["C", 0.6667, 0.6667, 0.4764], ["C", 0.8333, 0.0, 0.4764], ["C", 0.6667, 0.1667, 0.4764], ["C", 0.8333, 0.5, 0.4764], ["C", 0.0, 0.8333, 0.4764], ["C", 0.0, 0.3333, 0.4764], ["Si", 0.1667, 0.6667, 0.4351], ["Si", 0.3333, 0.0, 0.4351], ["Si", 0.1667, 0.1667, 0.4351], ["Si", 0.3333, 0.5, 0.4351], ["Si", 0.5, 0.8333, 0.4351], ["Si", 0.5, 0.3333, 0.4351], ["Si", 0.6667, 0.6667, 0.4351], ["Si", 0.8333, 0.0, 0.4351], ["Si", 0.6667, 0.1667, 0.4351], ["Si", 0.8333, 0.5, 0.4351], ["Si", 0.0, 0.8333, 0.4351], ["Si", 0.0, 0.3333, 0.4351], ["C", 1.0, 0.5, 0.4214], ["C", 0.1667, 0.8333, 0.4214], ["C", 0.0, 0.0, 0.4214], ["C", 0.1667, 0.3333, 0.4214], ["C", 0.3333, 0.6667, 0.4214], ["C", 0.3333, 0.1667, 0.4214], ["C", 0.5, 0.5, 0.4214], ["C", 0.6667, 0.8333, 0.4214], ["C", 0.5, 1.0, 0.4214], ["C", 0.6667, 0.3333, 0.4214], ["C", 0.8333, 0.6667, 0.4214], ["C", 0.8333, 0.1667, 0.4214], ["Si", 1.0, 0.5, 0.3799], ["Si", 0.1667, 0.8333, 0.3799], ["Si", 0.0, 0.0, 0.3799], ["Si", 0.1667, 0.3333, 0.3799], ["Si", 0.3333, 0.6667, 0.3799], ["Si", 0.3333, 0.1667, 0.3799], ["Si", 0.5, 0.5, 0.3799], ["Si", 0.6667, 0.8333, 0.3799], ["Si", 0.5, 1.0, 0.3799], ["Si", 0.6667, 0.3333, 0.3799], ["Si", 0.8333, 0.6667, 0.3799], ["Si", 0.8333, 0.1667, 0.3799], ["C", 0.1667, 0.6667, 0.3661], ["C", 0.3333, 0.0, 0.3661], ["C", 0.1667, 0.1667, 0.3661], ["C", 0.3333, 0.5, 0.3661], ["C", 0.5, 0.8333, 0.3661], ["C", 0.5, 0.3333, 0.3661], ["C", 0.6667, 0.6667, 0.3661], ["C", 0.8333, 0.0, 0.3661], ["C", 0.6667, 0.1667, 0.3661], ["C", 0.8333, 0.5, 0.3661], ["C", 0.0, 0.8333, 0.3661], ["C", 0.0, 0.3333, 0.3661], ["H", 0.1667, 0.6667, 0.3426], ["H", 0.3333, 0.0, 0.3426], ["H", 0.1667, 0.1667, 0.3426], ["H", 0.3333, 0.5, 0.3426], ["H", 0.5, 0.8333, 0.3426], ["H", 0.5, 0.3333, 0.3426], ["H", 0.6667, 0.6667, 0.3426], ["H", 0.8333, 0.0, 0.3426], ["H", 0.6667, 0.1667, 0.3426], ["H", 0.8333, 0.5, 0.3426], ["H", 0.0, 0.8333, 0.3426], ["H", 0.0, 0.3333, 0.3426], ["Si", 0.9982, 0.5017, 0.9989], ["Si", 0.1678, 0.8372, 0.9996], ["Si", 0.9976, 0.0013, 0.0012], ["Si", 0.1657, 0.333, 0.0001], ["Si", 0.3326, 0.668, 0.0008], ["Si", 0.3272, 0.1651, 0.0022], ["Si", 0.5068, 0.4981, 0.9971], ["Si", 0.6615, 0.8351, 0.999], ["Si", 0.498, 0.0005, 0.0014], ["Si", 0.6661, 0.3317, 0.0015], ["Si", 0.8364, 0.6702, 0.9983], ["Si", 0.8332, 0.1708, 0.9981], ["C", 0.1648, 0.6672, 0.0133], ["C", 0.333, 0.0017, 0.0143], ["C", 0.1637, 0.1679, 0.0155], ["C", 0.337, 0.4999, 0.0115], ["C", 0.4982, 0.8341, 0.015], ["C", 0.4986, 0.3322, 0.0135], ["C", 0.6668, 0.6685, 0.0116], ["C", 0.8295, 0.0011, 0.0125], ["C", 0.6664, 0.1663, 0.0138], ["C", 0.8322, 0.501, 0.0136], ["C", 0.0003, 0.8354, 0.0138], ["C", 0.0004, 0.3359, 0.0129], ["Si", 0.1659, 0.6666, 0.0549], ["Si", 0.3331, 1.0, 0.0556], ["Si", 0.1659, 0.1668, 0.056], ["Si", 0.3346, 0.4999, 0.0544], ["Si", 0.4999, 0.8335, 0.0557], ["Si", 0.4999, 0.3337, 0.0553], ["Si", 0.6665, 0.6669, 0.0542], ["Si", 0.8323, 0.0002, 0.0547], ["Si", 0.667, 0.1665, 0.0553], ["Si", 0.8336, 0.5005, 0.055], ["Si", 0.9999, 0.8334, 0.055], ["Si", 1.0, 0.3338, 0.0547], ["C", 0.1667, 0.5, 0.0689], ["C", 0.3333, 0.8333, 0.0689], ["C", 0.1667, 1.0, 0.0689], ["C", 0.3333, 0.3333, 0.0689], ["C", 0.5, 0.6667, 0.0689], ["C", 0.5, 0.1667, 0.0689], ["C", 0.6667, 0.5, 0.0689], ["C", 0.8333, 0.8333, 0.0689], ["C", 0.6667, 1.0, 0.0689], ["C", 0.8333, 0.3333, 0.0689], ["C", 0.0, 0.6667, 0.0689], ["C", 0.0, 0.1667, 0.0689], ["Si", 0.1667, 0.5, 0.1104], ["Si", 0.3333, 0.8333, 0.1104], ["Si", 0.1667, 1.0, 0.1104], ["Si", 0.3333, 0.3333, 0.1104], ["Si", 0.5, 0.6667, 0.1104], ["Si", 0.5, 0.1667, 0.1104], ["Si", 0.6667, 0.5, 0.1104], ["Si", 0.8333, 0.8333, 0.1104], ["Si", 0.6667, 1.0, 0.1104], ["Si", 0.8333, 0.3333, 0.1104], ["Si", 0.0, 0.6667, 0.1104], ["Si", 0.0, 0.1667, 0.1104], ["C", 0.1667, 0.6667, 0.1242], ["C", 0.3333, 0.0, 0.1242], ["C", 0.1667, 0.1667, 0.1242], ["C", 0.3333, 0.5, 0.1242], ["C", 0.5, 0.8333, 0.1242], ["C", 0.5, 0.3333, 0.1242], ["C", 0.6667, 0.6667, 0.1242], ["C", 0.8333, 0.0, 0.1242], ["C", 0.6667, 0.1667, 0.1242], ["C", 0.8333, 0.5, 0.1242], ["C", 0.0, 0.8333, 0.1242], ["C", 0.0, 0.3333, 0.1242], ["Si", 0.1667, 0.6667, 0.1656], ["Si", 0.3333, 0.0, 0.1656], ["Si", 0.1667, 0.1667, 0.1656], ["Si", 0.3333, 0.5, 0.1656], ["Si", 0.5, 0.8333, 0.1656], ["Si", 0.5, 0.3333, 0.1656], ["Si", 0.6667, 0.6667, 0.1656], ["Si", 0.8333, 0.0, 0.1656], ["Si", 0.6667, 0.1667, 0.1656], ["Si", 0.8333, 0.5, 0.1656], ["Si", 0.0, 0.8333, 0.1656], ["Si", 0.0, 0.3333, 0.1656], ["C", 1.0, 0.5, 0.1792], ["C", 0.1667, 0.8333, 0.1792], ["C", 0.0, 0.0, 0.1792], ["C", 0.1667, 0.3333, 0.1792], ["C", 0.3333, 0.6667, 0.1792], ["C", 0.3333, 0.1667, 0.1792], ["C", 0.5, 0.5, 0.1792], ["C", 0.6667, 0.8333, 0.1792], ["C", 0.5, 1.0, 0.1792], ["C", 0.6667, 0.3333, 0.1792], ["C", 0.8333, 0.6667, 0.1792], ["C", 0.8333, 0.1667, 0.1792], ["Si", 1.0, 0.5, 0.2207], ["Si", 0.1667, 0.8333, 0.2207], ["Si", 0.0, 0.0, 0.2207], ["Si", 0.1667, 0.3333, 0.2207], ["Si", 0.3333, 0.6667, 0.2207], ["Si", 0.3333, 0.1667, 0.2207], ["Si", 0.5, 0.5, 0.2207], ["Si", 0.6667, 0.8333, 0.2207], ["Si", 0.5, 1.0, 0.2207], ["Si", 0.6667, 0.3333, 0.2207], ["Si", 0.8333, 0.6667, 0.2207], ["Si", 0.8333, 0.1667, 0.2207], ["C", 0.1667, 0.6667, 0.2346], ["C", 0.3333, 0.0, 0.2346], ["C", 0.1667, 0.1667, 0.2346], ["C", 0.3333, 0.5, 0.2346], ["C", 0.5, 0.8333, 0.2346], ["C", 0.5, 0.3333, 0.2346], ["C", 0.6667, 0.6667, 0.2346], ["C", 0.8333, 0.0, 0.2346], ["C", 0.6667, 0.1667, 0.2346], ["C", 0.8333, 0.5, 0.2346], ["C", 0.0, 0.8333, 0.2346], ["C", 0.0, 0.3333, 0.2346], ["H", 0.1667, 0.6667, 0.258], ["H", 0.3333, 0.0, 0.258], ["H", 0.1667, 0.1667, 0.258], ["H", 0.3333, 0.5, 0.258], ["H", 0.5, 0.8333, 0.258], ["H", 0.5, 0.3333, 0.258], ["H", 0.6667, 0.6667, 0.258], ["H", 0.8333, 0.0, 0.258], ["H", 0.6667, 0.1667, 0.258], ["H", 0.8333, 0.5, 0.258], ["H", 0.0, 0.8333, 0.258], ["H", 0.0, 0.3333, 0.258], ["O", 0.9909, 0.4913, 0.6375], ["O", 0.8325, 0.1917, 0.9629], ["Sc", 0.6641, 0.5323, 0.6623], ["Si", 0.4981, 0.7826, 0.7367], ["Sc", 0.0021, 0.8187, 0.6695], ["O", 0.5442, 0.1171, 0.7846], ["Si", 0.4428, 0.903, 0.8872], ["O", 0.5974, 0.9428, 0.8731], ["Si", 0.7383, 0.1071, 0.8707], ["Sc", 0.8418, 0.338, 0.9354], ["Sc", 0.3023, 0.0516, 0.9252], ["Si", 0.1023, 0.1715, 0.6579], ["O", 0.4718, 0.5237, 0.821], ["O", 0.7671, 0.6647, 0.7436], ["O", 0.2416, 0.2851, 0.7808], ["O", 0.8768, 0.864, 0.699], ["O", 0.1476, 0.8618, 0.9083], ["Sc", 0.6108, 0.1665, 0.7422], ["O", 0.6231, 0.631, 0.6924], ["O", 0.0602, 0.7575, 0.7555], ["O", 0.9908, 0.5052, 0.9625], ["O", 0.2988, 0.1574, 0.9663], ["O", 0.9911, 0.4706, 0.7704], ["O", 0.1415, 0.2149, 0.8375], ["Si", 0.9735, 0.0918, 0.8345], ["O", 0.8234, 0.3331, 0.6846], ["O", 0.687, 0.0209, 0.6829], ["O", 0.4734, 0.2732, 0.9197], ["O", 0.0171, 0.0197, 0.6371], ["O", 0.3156, 0.845, 0.7973], ["O", 0.2913, 0.786, 0.8713], ["O", 0.6624, 0.3256, 0.9649], ["O", 0.2069, 0.5497, 0.8075], ["O", 0.6664, 0.3452, 0.6356], ["Sc", 0.597, 0.2768, 0.8832], ["O", 0.3148, 0.0931, 0.81], ["O", 0.7918, 0.1561, 0.7386], ["Sc", 0.8138, 0.5486, 0.7685], ["O", 0.7504, 0.6548, 0.8436], ["O", 0.6691, 0.854, 0.635], ["O", 0.8503, 0.6735, 0.9632], ["O", 0.4328, 0.6598, 0.761], ["O", 0.037, 0.7612, 0.8565], ["O", 0.5101, 0.5065, 0.6348], ["Sc", 0.0875, 0.3571, 0.7894], ["O", 0.5388, 0.0164, 0.6372], ["Si", 0.4836, 0.8354, 0.952], ["Si", 0.9492, 0.4888, 0.6722], ["O", 0.011, 0.0238, 0.9655], ["O", 0.3477, 0.6875, 0.9651], ["Si", 0.1816, 0.2186, 0.7484], ["O", 0.5415, 0.3668, 0.8507], ["O", 0.4884, 0.983, 0.965], ["O", 0.1508, 0.8969, 0.7065], ["O", 0.5219, 0.3362, 0.683], ["O", 0.5993, 0.878, 0.8096], ["O", 0.4483, 0.8318, 0.9182], ["Sc", 0.3488, 0.9081, 0.7138], ["O", 0.1745, 0.1357, 0.9185], ["O", 0.8172, 0.1448, 0.6342], ["Si", 0.1531, 0.1636, 0.9515], ["O", 0.0367, 0.5956, 0.9016], ["Si", 0.6813, 0.9988, 0.6489], ["Sc", 0.9324, 0.3694, 0.7305], ["O", 0.6687, 0.8372, 0.7291], ["Si", 0.9195, 0.7622, 0.834], ["Sc", 0.289, 0.5783, 0.6774], ["Si", 0.3593, 0.3003, 0.6916], ["Sc", 0.4317, 0.6829, 0.8039], ["Si", 0.127, 0.7437, 0.8831], ["O", 0.3283, 0.6635, 0.6373], ["O", 0.1477, 0.3104, 0.6359], ["Sc", 0.3311, 0.2772, 0.8207], ["O", 0.1479, 0.8356, 0.6386], ["O", 0.693, 0.182, 0.8448], ["Sc", 0.6183, 0.2145, 0.6718], ["O", 0.8773, 0.091, 0.8627], ["O", 0.3945, 0.7401, 0.7066], ["O", 0.1649, 0.3125, 0.9638], ["O", 0.2982, 0.002, 0.7541], ["O", 0.6629, 0.4648, 0.7986], ["O", 0.9481, 0.9277, 0.8298], ["O", 0.8959, 0.6043, 0.6789], ["Si", 0.3673, 0.0106, 0.7885], ["O", 0.7568, 0.2119, 0.8987], ["O", 0.8311, 0.6981, 0.6353], ["Si", 0.7345, 0.7344, 0.7165], ["Si", 0.5952, 0.396, 0.9408], ["O", 0.7489, 0.3776, 0.7403], ["Sc", 0.8455, 0.0416, 0.7115], ["Si", 0.616, 0.5104, 0.8285], ["O", 0.4956, 0.929, 0.7443], ["Si", 0.1252, 0.9164, 0.7417], ["O", 0.1751, 0.8463, 0.9641], ["O", 0.0858, 0.5193, 0.693], ["O", 0.7299, 0.4492, 0.9173], ["O", 0.6324, 0.8397, 0.9631], ["O", 0.249, 0.1709, 0.668], ["O", 0.4909, 0.1003, 0.7038], ["Sc", 0.0158, 0.6926, 0.9391], ["O", 0.0727, 0.0368, 0.7471], ["O", 0.9464, 0.6884, 0.8054], ["O", 0.917, 0.1535, 0.8065], ["O", 0.5323, 0.4809, 0.961], ["Sc", 0.6904, 0.0779, 0.8066], ["O", 0.3102, 0.2476, 0.7254], ["O", 0.3252, 0.4277, 0.6865], ["Sc", 0.1189, 0.6717, 0.7917], ["O", 0.4401, 0.0545, 0.8913], ["O", 0.0038, 0.1643, 0.6843], ["O", 0.0809, 0.2926, 0.7432]]}, "structure_after_r2scan": {"lattice_angstrom": [[9.228, 5.328, 0.0], [-9.228, 5.328, 0.0], [0.0, 0.0, 45.626]], "sites_fractional": [["Si", 0.9981, 0.4997, 0.6021], ["Si", 0.1616, 0.8303, 0.6036], ["Si", 0.0006, 0.9995, 0.6007], ["Si", 0.1657, 0.3334, 0.6008], ["Si", 0.3314, 0.6657, 0.6026], ["Si", 0.335, 0.1684, 0.5939], ["Si", 0.4991, 0.5027, 0.6008], ["Si", 0.6662, 0.832, 0.5992], ["Si", 0.5059, 0.002, 0.6009], ["Si", 0.6692, 0.3361, 0.6006], ["Si", 0.8332, 0.6723, 0.6009], ["Si", 0.833, 0.1652, 0.5991], ["C", 0.1652, 0.6669, 0.5883], ["C", 0.3344, 0.9989, 0.5893], ["C", 0.1669, 0.167, 0.5866], ["C", 0.331, 0.4993, 0.5874], ["C", 0.4984, 0.8332, 0.587], ["C", 0.501, 0.3349, 0.5865], ["C", 0.6655, 0.667, 0.5861], ["C", 0.8354, 0.9995, 0.5861], ["C", 0.6674, 0.1688, 0.5863], ["C", 0.8343, 0.5034, 0.5874], ["C", 0.0016, 0.8358, 0.587], ["C", 0.9997, 0.3337, 0.5874], ["Si", 0.1657, 0.6663, 0.5466], ["Si", 0.3334, 0.9989, 0.5454], ["Si", 0.1663, 0.1668, 0.5447], ["Si", 0.3326, 0.5003, 0.546], ["Si", 0.4994, 0.8329, 0.5457], ["Si", 0.5005, 0.3341, 0.5448], ["Si", 0.6664, 0.667, 0.5454], ["Si", 0.8337, 0.9992, 0.5452], ["Si", 0.667, 0.1671, 0.5453], ["Si", 0.8341, 0.5009, 0.546], ["Si", 0.9997, 0.833, 0.5458], ["Si", 0.0001, 0.3341, 0.5458], ["C", 0.1667, 0.5, 0.5318], ["C", 0.3333, 0.8333, 0.5318], ["C", 0.1667, 1.0, 0.5318], ["C", 0.3333, 0.3333, 0.5318], ["C", 0.5, 0.6667, 0.5318], ["C", 0.5, 0.1667, 0.5318], ["C", 0.6667, 0.5, 0.5318], ["C", 0.8333, 0.8333, 0.5318], ["C", 0.6667, 1.0, 0.5318], ["C", 0.8333, 0.3333, 0.5318], ["C", 0.0, 0.6667, 0.5318], ["C", 0.0, 0.1667, 0.5318], ["Si", 0.1667, 0.5, 0.4903], ["Si", 0.3333, 0.8333, 0.4903], ["Si", 0.1667, 1.0, 0.4903], ["Si", 0.3333, 0.3333, 0.4903], ["Si", 0.5, 0.6667, 0.4903], ["Si", 0.5, 0.1667, 0.4903], ["Si", 0.6667, 0.5, 0.4903], ["Si", 0.8333, 0.8333, 0.4903], ["Si", 0.6667, 1.0, 0.4903], ["Si", 0.8333, 0.3333, 0.4903], ["Si", 0.0, 0.6667, 0.4903], ["Si", 0.0, 0.1667, 0.4903], ["C", 0.1667, 0.6667, 0.4764], ["C", 0.3333, 0.0, 0.4764], ["C", 0.1667, 0.1667, 0.4764], ["C", 0.3333, 0.5, 0.4764], ["C", 0.5, 0.8333, 0.4764], ["C", 0.5, 0.3333, 0.4764], ["C", 0.6667, 0.6667, 0.4764], ["C", 0.8333, 0.0, 0.4764], ["C", 0.6667, 0.1667, 0.4764], ["C", 0.8333, 0.5, 0.4764], ["C", 0.0, 0.8333, 0.4764], ["C", 0.0, 0.3333, 0.4764], ["Si", 0.1667, 0.6667, 0.4351], ["Si", 0.3333, 0.0, 0.4351], ["Si", 0.1667, 0.1667, 0.4351], ["Si", 0.3333, 0.5, 0.4351], ["Si", 0.5, 0.8333, 0.4351], ["Si", 0.5, 0.3333, 0.4351], ["Si", 0.6667, 0.6667, 0.4351], ["Si", 0.8333, 0.0, 0.4351], ["Si", 0.6667, 0.1667, 0.4351], ["Si", 0.8333, 0.5, 0.4351], ["Si", 0.0, 0.8333, 0.4351], ["Si", 0.0, 0.3333, 0.4351], ["C", 1.0, 0.5, 0.4214], ["C", 0.1667, 0.8333, 0.4214], ["C", 0.0, 0.0, 0.4214], ["C", 0.1667, 0.3333, 0.4214], ["C", 0.3333, 0.6667, 0.4214], ["C", 0.3333, 0.1667, 0.4214], ["C", 0.5, 0.5, 0.4214], ["C", 0.6667, 0.8333, 0.4214], ["C", 0.5, 1.0, 0.4214], ["C", 0.6667, 0.3333, 0.4214], ["C", 0.8333, 0.6667, 0.4214], ["C", 0.8333, 0.1667, 0.4214], ["Si", 1.0, 0.5, 0.3799], ["Si", 0.1667, 0.8333, 0.3799], ["Si", 0.0, 0.0, 0.3799], ["Si", 0.1667, 0.3333, 0.3799], ["Si", 0.3333, 0.6667, 0.3799], ["Si", 0.3333, 0.1667, 0.3799], ["Si", 0.5, 0.5, 0.3799], ["Si", 0.6667, 0.8333, 0.3799], ["Si", 0.5, 1.0, 0.3799], ["Si", 0.6667, 0.3333, 0.3799], ["Si", 0.8333, 0.6667, 0.3799], ["Si", 0.8333, 0.1667, 0.3799], ["C", 0.1667, 0.6667, 0.3661], ["C", 0.3333, 0.0, 0.3661], ["C", 0.1667, 0.1667, 0.3661], ["C", 0.3333, 0.5, 0.3661], ["C", 0.5, 0.8333, 0.3661], ["C", 0.5, 0.3333, 0.3661], ["C", 0.6667, 0.6667, 0.3661], ["C", 0.8333, 0.0, 0.3661], ["C", 0.6667, 0.1667, 0.3661], ["C", 0.8333, 0.5, 0.3661], ["C", 0.0, 0.8333, 0.3661], ["C", 0.0, 0.3333, 0.3661], ["H", 0.1667, 0.6667, 0.3426], ["H", 0.3333, 0.0, 0.3426], ["H", 0.1667, 0.1667, 0.3426], ["H", 0.3333, 0.5, 0.3426], ["H", 0.5, 0.8333, 0.3426], ["H", 0.5, 0.3333, 0.3426], ["H", 0.6667, 0.6667, 0.3426], ["H", 0.8333, 0.0, 0.3426], ["H", 0.6667, 0.1667, 0.3426], ["H", 0.8333, 0.5, 0.3426], ["H", 0.0, 0.8333, 0.3426], ["H", 0.0, 0.3333, 0.3426], ["Si", 0.9986, 0.4996, 0.9993], ["Si", 0.1681, 0.8353, 0.0], ["Si", 0.9982, 0.9993, 0.0012], ["Si", 0.1662, 0.3303, 0.9999], ["Si", 0.3325, 0.6654, 0.0012], ["Si", 0.3281, 0.1628, 0.0024], ["Si", 0.5074, 0.4954, 0.997], ["Si", 0.6622, 0.8325, 0.9994], ["Si", 0.4984, 0.998, 0.0015], ["Si", 0.6663, 0.3292, 0.0016], ["Si", 0.8369, 0.6682, 0.9986], ["Si", 0.8339, 0.1691, 0.9983], ["C", 0.1652, 0.6653, 0.0136], ["C", 0.3338, 0.9999, 0.0145], ["C", 0.1644, 0.166, 0.0156], ["C", 0.3371, 0.4975, 0.0115], ["C", 0.4985, 0.8319, 0.0153], ["C", 0.4989, 0.3301, 0.0137], ["C", 0.6671, 0.6662, 0.0117], ["C", 0.8302, 0.9992, 0.0126], ["C", 0.6666, 0.164, 0.0139], ["C", 0.8321, 0.4987, 0.0137], ["C", 0.0006, 0.8338, 0.014], ["C", 0.0015, 0.3341, 0.013], ["Si", 0.1659, 0.6662, 0.055], ["Si", 0.3332, 0.9997, 0.0556], ["Si", 0.166, 0.1665, 0.0559], ["Si", 0.3346, 0.4993, 0.0543], ["Si", 0.4999, 0.8332, 0.0557], ["Si", 0.4998, 0.3332, 0.0552], ["Si", 0.6665, 0.6664, 0.0542], ["Si", 0.8323, 0.9998, 0.0546], ["Si", 0.6669, 0.166, 0.0552], ["Si", 0.8334, 0.5001, 0.0549], ["Si", 0.9999, 0.8332, 0.055], ["Si", 0.0002, 0.3335, 0.0547], ["C", 0.1667, 0.5, 0.0689], ["C", 0.3333, 0.8333, 0.0689], ["C", 0.1667, 1.0, 0.0689], ["C", 0.3333, 0.3333, 0.0689], ["C", 0.5, 0.6667, 0.0689], ["C", 0.5, 0.1667, 0.0689], ["C", 0.6667, 0.5, 0.0689], ["C", 0.8333, 0.8333, 0.0689], ["C", 0.6667, 1.0, 0.0689], ["C", 0.8333, 0.3333, 0.0689], ["C", 0.0, 0.6667, 0.0689], ["C", 0.0, 0.1667, 0.0689], ["Si", 0.1667, 0.5, 0.1104], ["Si", 0.3333, 0.8333, 0.1104], ["Si", 0.1667, 1.0, 0.1104], ["Si", 0.3333, 0.3333, 0.1104], ["Si", 0.5, 0.6667, 0.1104], ["Si", 0.5, 0.1667, 0.1104], ["Si", 0.6667, 0.5, 0.1104], ["Si", 0.8333, 0.8333, 0.1104], ["Si", 0.6667, 1.0, 0.1104], ["Si", 0.8333, 0.3333, 0.1104], ["Si", 0.0, 0.6667, 0.1104], ["Si", 0.0, 0.1667, 0.1104], ["C", 0.1667, 0.6667, 0.1242], ["C", 0.3333, 0.0, 0.1242], ["C", 0.1667, 0.1667, 0.1242], ["C", 0.3333, 0.5, 0.1242], ["C", 0.5, 0.8333, 0.1242], ["C", 0.5, 0.3333, 0.1242], ["C", 0.6667, 0.6667, 0.1242], ["C", 0.8333, 0.0, 0.1242], ["C", 0.6667, 0.1667, 0.1242], ["C", 0.8333, 0.5, 0.1242], ["C", 0.0, 0.8333, 0.1242], ["C", 0.0, 0.3333, 0.1242], ["Si", 0.1667, 0.6667, 0.1656], ["Si", 0.3333, 0.0, 0.1656], ["Si", 0.1667, 0.1667, 0.1656], ["Si", 0.3333, 0.5, 0.1656], ["Si", 0.5, 0.8333, 0.1656], ["Si", 0.5, 0.3333, 0.1656], ["Si", 0.6667, 0.6667, 0.1656], ["Si", 0.8333, 0.0, 0.1656], ["Si", 0.6667, 0.1667, 0.1656], ["Si", 0.8333, 0.5, 0.1656], ["Si", 0.0, 0.8333, 0.1656], ["Si", 0.0, 0.3333, 0.1656], ["C", 1.0, 0.5, 0.1792], ["C", 0.1667, 0.8333, 0.1792], ["C", 0.0, 0.0, 0.1792], ["C", 0.1667, 0.3333, 0.1792], ["C", 0.3333, 0.6667, 0.1792], ["C", 0.3333, 0.1667, 0.1792], ["C", 0.5, 0.5, 0.1792], ["C", 0.6667, 0.8333, 0.1792], ["C", 0.5, 1.0, 0.1792], ["C", 0.6667, 0.3333, 0.1792], ["C", 0.8333, 0.6667, 0.1792], ["C", 0.8333, 0.1667, 0.1792], ["Si", 1.0, 0.5, 0.2207], ["Si", 0.1667, 0.8333, 0.2207], ["Si", 0.0, 0.0, 0.2207], ["Si", 0.1667, 0.3333, 0.2207], ["Si", 0.3333, 0.6667, 0.2207], ["Si", 0.3333, 0.1667, 0.2207], ["Si", 0.5, 0.5, 0.2207], ["Si", 0.6667, 0.8333, 0.2207], ["Si", 0.5, 1.0, 0.2207], ["Si", 0.6667, 0.3333, 0.2207], ["Si", 0.8333, 0.6667, 0.2207], ["Si", 0.8333, 0.1667, 0.2207], ["C", 0.1667, 0.6667, 0.2346], ["C", 0.3333, 0.0, 0.2346], ["C", 0.1667, 0.1667, 0.2346], ["C", 0.3333, 0.5, 0.2346], ["C", 0.5, 0.8333, 0.2346], ["C", 0.5, 0.3333, 0.2346], ["C", 0.6667, 0.6667, 0.2346], ["C", 0.8333, 0.0, 0.2346], ["C", 0.6667, 0.1667, 0.2346], ["C", 0.8333, 0.5, 0.2346], ["C", 0.0, 0.8333, 0.2346], ["C", 0.0, 0.3333, 0.2346], ["H", 0.1667, 0.6667, 0.258], ["H", 0.3333, 0.0, 0.258], ["H", 0.1667, 0.1667, 0.258], ["H", 0.3333, 0.5, 0.258], ["H", 0.5, 0.8333, 0.258], ["H", 0.5, 0.3333, 0.258], ["H", 0.6667, 0.6667, 0.258], ["H", 0.8333, 0.0, 0.258], ["H", 0.6667, 0.1667, 0.258], ["H", 0.8333, 0.5, 0.258], ["H", 0.0, 0.8333, 0.258], ["H", 0.0, 0.3333, 0.258], ["O", 0.992, 0.4863, 0.6377], ["O", 0.8356, 0.1908, 0.9632], ["Sc", 0.6637, 0.5226, 0.6619], ["Si", 0.5014, 0.768, 0.7363], ["Sc", 0.0054, 0.8093, 0.6698], ["O", 0.5506, 0.0972, 0.7854], ["Si", 0.4472, 0.8927, 0.8875], ["O", 0.6031, 0.9323, 0.8742], ["Si", 0.7454, 0.0956, 0.8712], ["Sc", 0.8487, 0.3365, 0.9355], ["Sc", 0.3048, 0.0445, 0.9254], ["Si", 0.1025, 0.1666, 0.658], ["O", 0.4778, 0.5034, 0.8201], ["O", 0.7783, 0.6584, 0.7445], ["O", 0.2446, 0.2631, 0.7817], ["O", 0.8811, 0.8534, 0.6991], ["O", 0.155, 0.8522, 0.9086], ["Sc", 0.6191, 0.1562, 0.7432], ["O", 0.6279, 0.616, 0.6938], ["O", 0.0655, 0.7369, 0.7559], ["O", 0.9917, 0.5036, 0.9631], ["O", 0.2997, 0.153, 0.9664], ["O", 0.0022, 0.4537, 0.7708], ["O", 0.1488, 0.1923, 0.8397], ["Si", 0.9797, 0.0737, 0.836], ["O", 0.8256, 0.3251, 0.6847], ["O", 0.6839, 0.0107, 0.683], ["O", 0.4773, 0.2632, 0.9199], ["O", 0.0168, 0.0171, 0.6369], ["O", 0.3241, 0.8251, 0.7976], ["O", 0.2958, 0.7733, 0.8719], ["O", 0.6625, 0.3195, 0.9651], ["O", 0.2144, 0.5305, 0.8083], ["O", 0.666, 0.3405, 0.6359], ["Sc", 0.602, 0.2639, 0.8838], ["O", 0.3195, 0.0709, 0.8105], ["O", 0.7978, 0.1427, 0.7389], ["Sc", 0.8261, 0.539, 0.7686], ["O", 0.7544, 0.6346, 0.8438], ["O", 0.6686, 0.8491, 0.6351], ["O", 0.8525, 0.6711, 0.9635], ["O", 0.4364, 0.6453, 0.7605], ["O", 0.0374, 0.7428, 0.8582], ["O", 0.5071, 0.502, 0.6355], ["Sc", 0.0941, 0.3388, 0.79], ["O", 0.5368, 0.0114, 0.6375], ["Si", 0.4845, 0.8302, 0.9524], ["Si", 0.9524, 0.4806, 0.6726], ["O", 0.0124, 0.0206, 0.9656], ["O", 0.3475, 0.684, 0.9656], ["Si", 0.1839, 0.1967, 0.7492], ["O", 0.5455, 0.3483, 0.8504], ["O", 0.4882, 0.9778, 0.9651], ["O", 0.1567, 0.8808, 0.7069], ["O", 0.521, 0.3258, 0.6831], ["O", 0.6061, 0.8577, 0.8107], ["O", 0.451, 0.8223, 0.9186], ["Sc", 0.3595, 0.9002, 0.713], ["O", 0.1765, 0.1278, 0.9186], ["O", 0.8144, 0.14, 0.6346], ["Si", 0.1548, 0.1587, 0.9513], ["O", 0.0425, 0.5844, 0.9035], ["Si", 0.6791, 0.9928, 0.6489], ["Sc", 0.9427, 0.3558, 0.7308], ["O", 0.6733, 0.8246, 0.7292], ["Si", 0.9239, 0.7437, 0.8347], ["Sc", 0.2928, 0.5665, 0.6768], ["Si", 0.3589, 0.288, 0.6924], ["Sc", 0.4387, 0.6647, 0.8038], ["Si", 0.1322, 0.73, 0.8841], ["O", 0.3296, 0.6611, 0.6376], ["O", 0.1511, 0.3082, 0.6365], ["Sc", 0.3355, 0.2552, 0.8213], ["O", 0.1518, 0.8339, 0.6386], ["O", 0.7014, 0.1666, 0.8446], ["Sc", 0.6205, 0.2077, 0.6721], ["O", 0.8832, 0.0756, 0.8641], ["O", 0.3994, 0.7276, 0.7061], ["O", 0.1662, 0.3075, 0.9638], ["O", 0.304, 0.9818, 0.7546], ["O", 0.674, 0.448, 0.7986], ["O", 0.9504, 0.9084, 0.8312], ["O", 0.9006, 0.5969, 0.6796], ["Si", 0.3737, 0.9903, 0.7888], ["O", 0.7616, 0.2031, 0.8989], ["O", 0.8314, 0.6908, 0.636], ["Si", 0.7414, 0.7229, 0.7171], ["Si", 0.597, 0.3895, 0.9408], ["O", 0.7613, 0.3664, 0.7412], ["Sc", 0.8434, 0.0277, 0.7108], ["Si", 0.6218, 0.4914, 0.8279], ["O", 0.5016, 0.9158, 0.7438], ["Si", 0.1312, 0.8962, 0.7423], ["O", 0.1747, 0.8431, 0.9645], ["O", 0.09, 0.5081, 0.6928], ["O", 0.7331, 0.442, 0.9176], ["O", 0.6326, 0.8345, 0.9636], ["O", 0.247, 0.1622, 0.6685], ["O", 0.5004, 0.0965, 0.7051], ["Sc", 0.0176, 0.6894, 0.9397], ["O", 0.0785, 0.0156, 0.7485], ["O", 0.9565, 0.6719, 0.8064], ["O", 0.9254, 0.1367, 0.8081], ["O", 0.534, 0.4748, 0.9611], ["Sc", 0.6978, 0.0573, 0.807], ["O", 0.3125, 0.229, 0.7259], ["O", 0.3255, 0.4167, 0.6889], ["Sc", 0.1277, 0.6524, 0.7923], ["O", 0.4446, 0.0439, 0.8919], ["O", 0.0026, 0.1575, 0.6844], ["O", 0.084, 0.271, 0.7441]]}, "definitions": "The barrier for holes is the channel's valence edge less the insulator's, and that for electrons is the insulator's conduction edge less the channel's. By our own rule, the glass's valence edge passes over one filled level for every 20 anions, which in oxides usually puts it 0.2 to 0.7 eV under the highest, and with nitrogen can put it further. Its conduction edge passes over up to as many empty levels that are spread over fewer than ten atoms.", "run_times": ["r²SCAN and HSE06 on the channel's crystal (8 atoms): 8 s on 16 vCPUs (Intel Xeon).", "melt, quench and vibrations of the glass with PET-MAD, 6 runs (110 atoms): 1,724 to 2,504 s each on 4 vCPUs (AMD EPYC).", "r²SCAN relaxation of the glass in the DFT code, 6 runs (110 atoms): 144 to 370 s each on 16 vCPUs (AMD EPYC, Intel Xeon).", "levels of the glass in the DFT code, once with HSE06 and twice with dielectric-dependent PBE0, 6 runs (110 atoms): 204 to 1,012 s each on 16 vCPUs (AMD EPYC).", "melt and quench of the insulator on the channel with PET-MAD, 10 runs (279 atoms): 654 to 3,065 s each on 16 vCPUs (AMD EPYC, Intel Xeon).", "r²SCAN relaxation of the stack in the DFT code, 10 runs (375 atoms): 153 to 298 s each on 16 vCPUs (AMD EPYC, Intel Xeon)."]}